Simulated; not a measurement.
{"formula": "AgInSnS4", "space_group": "Imma", "property": "band gap's change with temperature", "method": {"name": "the non-adiabatic theory of Allen, Heine and Cardona, with r²SCAN's electrons and harmonic phonons from displaced atoms in a supercell, and a learned potential's thermal expansion", "program": "VASP 6.6.1, with our DFT code for the Born charges, the electronic permittivity and the expansion's effect on the gap; UPET 0.3.1 for the learned potentials; phonopy 4.13.0 to test the phonons; and our own scripts for the force constants, the longest polar waves, Fröhlich's estimate and the expansion", "known_error": "In our tests on tetrahedral group IV, III–V and II–VI semiconductors, 12 slopes near 300 K were typically 12% off measurement, mostly too gentle, and 15 zero-point shifts 40% off (most against the values in Miglio et al., arXiv:2011.12765), mostly too large in size, but other crystals may err far more: in LiH the method missed nearly all of the gap's measured fall from 0 to 300 K."}, "notes": ["Each shift, and each change of the cell, is from the static crystal, whose atoms are at rest. A band edge's shift is positive upward in energy. The edges' wave vectors are the ground state's, and a real or warm crystal may order its valleys otherwise. Excitons, spin–orbit coupling and the phonons' anharmonicity are left out.", "The thermal expansion is by the quasi-harmonic approximation to first order, in the learned potential PET-OMAD, on a structure that the potential relaxed and DFT didn't. Its strains are put on the cell that is given, and DFT gives their effect on the gap.", "Such potentials' expansions are typically 10 to 20% off measurement, and sometimes far more, and they often err on which axis expands more.", "The phonons were calculated in one supercell, of 56 atoms and with one wave vector for its electrons, and interpolated to a mesh of 10×10×10, with a correction for longer polar waves.", "A broadening of the levels by 20 meV leaves the polar phonons' part of the slope unsure by about 20%, and usually too steep.", "Fröhlich's binding, αħω, is what the field of the polar phonons alone would give a carrier at its band edge, and is only for comparison. Its mass is the square of the mean of √m over directions and over the edge's bands, a polar phonon's energy from the edge.", "A band edge's k is in the reciprocal vectors of the cell that is given.", "The gap at 300 K is the ground state's gap without spin–orbit coupling plus the shift, so it has that gap's error.", "The remaining notes are on the crystal's structure and ground state.", "r²SCAN puts Cu's and Ag's filled d levels too high, so such a compound's gap is typically 0.6 to 1.1 eV too narrow, and can close."], "caution": "Some of these results are doubtful; see the notes after them.", "structure": {"cell": {"a": 7.65, "b": 7.657, "c": 10.825}, "sites": [["Ag", "4e", 0, 0.25, 0.6177], ["In", "4a", 0, 0, 0], ["Sn", "4c", 0.25, 0.25, 0.25], ["S", "8h", 0, 0.0186, 0.2457], ["S", "8i", 0.2324, 0.25, 0.014]], "relaxed_in": "r²SCAN", "starting_structure": "a calculated one from the Materials Project"}, "values": {"slope_at_300_K_meV_per_K": -0.53, "zero_point_shift_meV": -114, "shift_at_300_K_meV": -220, "change_from_0_to_300_K_meV": -106, "band_gap_at_300_K_in_r²SCAN_eV": 0.7, "by_vibrations_at_a_fixed_lattice": {"slope_at_300_K_meV_per_K": -0.36, "zero_point_shift_meV": -94, "shift_at_300_K_meV": -162}, "by_thermal_expansion": {"slope_at_300_K_meV_per_K": -0.17, "zero_point_shift_meV": -21, "shift_at_300_K_meV": -58}, "valence_edge_at_a_fixed_lattice": {"at": "a point near k = (0, 0.5, 0)", "slope_at_300_K_meV_per_K": 0.22, "zero_point_shift_meV": 55, "shift_at_300_K_meV": 96}, "conduction_edge_at_a_fixed_lattice": {"at": "Γ", "slope_at_300_K_meV_per_K": -0.14, "zero_point_shift_meV": -38, "shift_at_300_K_meV": -66}, "frohlich_coupling": {"hole": 1.1, "electron": 0.48}, "frohlich_binding_meV": {"hole": 38, "electron": 16}, "frohlich_mass_m_e": {"hole": 0.98, "electron": 0.17}, "mean_electronic_permittivity": 7.5, "mean_static_permittivity": 13.0, "mean_polar_phonon_meV": 33, "mean_phonon_meV": 23, "rms_displacement_along_one_axis_pm": {"S": {"0 K": 5.0, "300 K": 9.4}, "Ag": {"0 K": 4.9, "300 K": 13.5}, "In": {"0 K": 4.1, "300 K": 10.5}, "Sn": {"0 K": 3.8, "300 K": 9.5}}, "volume_change_in_a_learned_potential_percent": {"0 K": 0.56, "300 K": 1.36}, "axes_change_at_300_K_in_a_learned_potential_percent": {"a": 0.14, "b": 0.52, "c": 0.69}}, "ground_state": {"method": "r²SCAN", "program": "our DFT code", "energy_above_hull_meV_per_atom": 0, "band_gap_eV": 0.92, "band_gap_with_spin_orbit_eV": 0.92, "magnetic_order": "none"}, "notes_on_the_results": {"notes": ["A second learned potential, PET-MAD, gives its own expansion, likewise of a structure that it relaxed, which moves the gap by −18 meV at 0 K and −41 meV at 300 K, with a slope of −0.114 meV/K.", "Halving that mesh moves the shifts at 0 and 300 K by 21 and 15 meV, and the slope by 0.04 meV/K.", "Another valley lies close to the valence edge, and may shift differently.", "The valence edge's shift was taken 0.09 Å⁻¹ from it, at the nearest point that the sums' meshes hold, which makes it less sure.", "In VASP's runs for the vibrations, the gap between the wave vectors of the ground state's edges is 0.91 eV before any shift.", "The real gap of some compounds of Ag or divalent Sn widens with warming. If this is such a crystal, even the slope's sign may be wrong. After our tests, and with our DFT code, this method gave PbTe +0.03 meV/K in all and −0.08 at a fixed lattice, against a measured +0.3 to +0.5 (quoted in arXiv:1809.02643)."]}, "run_times": {"this_property": ["Our DFT code, r²SCAN single point, 8 runs (14 atoms): from 9 s to 20 s (both of those: 5×5×5 k-mesh) on 4 vCPUs (AMD EPYC), summing to 1.9 min.", "Our DFT code, r²SCAN DFPT permittivity and Born charges with their ground state (14 atoms, 4×4×4 k-mesh, 6×6×6 k-mesh for the density and further k-points of its own for the field's response): 85 s on 16 vCPUs (AMD EPYC).", "The learned potential PET-OMAD, relaxation, and quasi-harmonic phonons in supercells (14-atom unit cell): 2.7 min on 4 vCPUs (AMD EPYC).", "Our DFT code, r²SCAN single point with band energies, 11 runs (14 atoms, 4×4×4 k-mesh): from 8 s (bands at 1 k-point) to 22 s (bands at 37 k-points) on 4 vCPUs (AMD EPYC), summing to 2.8 min.", "The learned potential PET-MAD, relaxation, and quasi-harmonic phonons in supercells (14-atom unit cell): 2.9 min on 4 vCPUs (Intel Xeon)."]}}